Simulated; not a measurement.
{"material": "amorphous SiO₂/largely crystalline HfO₂ with an oxide layer of 50% Sr and 50% Zr, at 10.9×10¹⁴ cations/cm²", "family": "thinner and thicker dipole layers between amorphous silica and largely crystalline hafnia", "design": {"dopant": "Zr", "codopant": "Sr", "share": 50, "cations": 12}, "added_cations_1e14_per_cm2": {"Sr": 5.44, "Zr": 5.44}, "method": "Learned potentials made this structure. NEP89 quenched the two films, and PET-MAD relaxed them, and then, with every mass set to 25 u, melted the middle of the stack at 5000 K, held it at 3200 K for 4.5 ps, cooled it to 1400 K in 9 ps and then to 100 K, and relaxed it. r²SCAN at 500 eV (PAW, Γ point, dipole correction) then relaxed it for up to 12 steps, towards 0.12 eV/Å. Atoms tagged 0 stayed where the potentials put them, and those tagged 2 moved as one body. The undoped stacks' and crystalline oxides' values were calculated beforehand in the DFT code, with the same PAW files. A threshold shift is the vacuum step of a blank, which is the same stack with a layer of HfO₂, less this stack's. The blank's layer has as many cations as this one. What HSE06 adds to the blank is taken from a blank with eight. No cell was tested for whether bonds still join the silica to the hafnia.", "check_against_measurements": "At this dose the method failed its check. With La, Al and Y, mean shifts from the blank were 0.37 V off, where predicting no shift gives 0.29, though the three came out in the measured order. From the stack with no layer, which wasn't the check's zero, they were 0.20 V off. The measured values were interpolated or scaled from other doses, and the other elements and quantities are unchecked at this one. Measured with Sr alone, in other stacks: the most negative of five caps of unknown dose (Kirsch et al., Applied Physics Letters, 2008), whose shifts were 0.25 to 0.6 V in size (Sivasubramani et al., VLSI Symposium 2007). No measured shift was compared for Zr.", "limits": "There is no silicon channel, gate metal or fixed charge, and the layer was put at the interface by hand. The potentials have no explicit long-range electrostatics. PET-MAD's energies favour large dipoles more than r²SCAN's do, so it probably exaggerates differences between layers. The slab's free faces can set its gap. The melt's height is fixed by an assumed volume for each oxide, which the added thickness mostly repeats.", "note": "This is one small glass. Its step scatters from glass to glass by 0.6 to 1.2 V, depending on the layer, so only the mean of many is a prediction. A state's shares are as the DFT code divides it among the atoms, and another division would give other shares.", "zero_of_the_shifts": "The blank only adds HfO₂ to HfO₂, which should shift nothing, yet its vacuum step lies 0.41 ± 0.05 V from that of the stack with no layer, for an unknown cause. So the zero of these shifts is unsure by about that much, and those from the blank were mostly more negative than the measured ones.", "threshold_shift_of_all_cells_V": {"mean": -0.906, "standard_error": 0.074, "cells": 127, "mean_from_the_stack_with_no_layer": -0.501}, "r2SCAN": {"vacuum_step_hafnia_less_silica_eV": -1.205, "slab_gap_eV": 4.122, "highest_filled_state_shares": {"Si": 0.04, "O": 0.94, "Hf": 0.0, "Sr": 0.02, "Zr": 0.0}, "lowest_empty_state_shares": {"Si": 0.01, "O": 0.48, "Hf": 0.2, "Sr": 0.16, "Zr": 0.15}, "threshold_shift_V": -0.459, "largest_force_left_eV_per_angstrom": 0.086, "dopants": {"Sr": {"effective_coordination_number": 4.88, "oxygen_bond_angstrom": 2.507, "share_of_its_oxygens_on_Si": 0.52, "share_of_its_oxygens_on_Hf": 0.28}, "Zr": {"effective_coordination_number": 4.77, "oxygen_bond_angstrom": 2.041, "share_of_its_oxygens_on_Si": 0.39, "share_of_its_oxygens_on_Hf": 0.26}}, "Si_O_Si_bridges": 41, "oxygens_on_one_Si": 14, "O_O_bonds": 0}, "structure_from_the_learned_potentials": {"cell_angstrom": [10.5, 10.5, 31.0], "elements": "Si O O Si O O O O O O O O O O Si O O O O Si O Si O Si O O O Si O O Si O Si Si O O O O O Si O O Si Si Si Si Si O O O O O O Si Si O O O Si Si Si Si O O O O O O Si Si O O O O O Hf O O Hf Hf O O O Hf Hf O Hf O Hf O O Hf O O O O O O O O O O Hf Hf O Hf O Hf Hf Hf O O Hf O O O O O O O O Hf O O O O O O Hf O O Hf O Hf Hf O Hf O Hf Hf Hf O O O O O O O O O O O Sr O Sr Sr O O O Zr O O Zr Zr Sr O O Zr O Sr Sr Zr Zr O", "tags": "011000001100101101111111010100100110011011101011111001101100001100000110122221121212221222111222221221211121111121112211121121211222111122212122111111111111111111111111111111", "positions_angstrom": [[5.218, 5.362, 8.208], [3.19, 7.735, 12.657], [7.878, 3.897, 9.705], [4.324, 3.213, 6.319], [1.137, 1.319, 6.135], [6.629, 0.207, 6.337], [0.399, 10.289, 8.289], [4.559, 6.758, 7.649], [1.53, 5.404, 9.551], [1.999, 3.792, 13.2], [2.836, 3.386, 5.677], [2.194, 7.564, 6.865], [0.699, 8.064, 10.178], [7.838, 1.337, 8.454], [1.413, 3.747, 9.385], [9.535, 5.961, 10.18], [4.456, 1.588, 6.448], [9.002, 9.652, 9.783], [6.442, 9.5, 9.981], [9.493, 2.341, 13.138], [5.365, 5.453, 9.782], [4.729, 9.67, 9.679], [4.11, 10.028, 11.095], [7.364, 1.461, 17.329], [0.028, 6.51, 5.716], [8.76, 0.931, 13.444], [10.154, 7.907, 7.87], [0.585, 6.419, 10.551], [5.563, 3.87, 5.443], [4.366, 4.037, 7.742], [2.852, 4.157, 14.557], [4.326, 9.26, 6.496], [7.028, 4.199, 6.145], [9.259, 4.667, 9.262], [0.791, 6.24, 12.089], [3.38, 8.829, 8.861], [7.637, 2.713, 6.353], [7.483, 1.289, 10.86], [2.191, 3.063, 10.621], [1.472, 2.885, 6.413], [4.358, 5.321, 12.161], [7.953, 6.307, 14.33], [7.073, 6.942, 13.091], [0.607, 7.782, 6.547], [4.049, 6.537, 13.222], [0.201, 0.11, 6.668], [7.654, 0.12, 9.676], [7.374, 0.086, 18.218], [0.302, 2.078, 12.23], [7.111, 2.889, 18.118], [7.857, 8.328, 12.771], [1.792, 2.91, 8.005], [9.182, 0.542, 6.356], [5.675, 5.035, 11.292], [7.545, 2.923, 10.963], [9.522, 5.233, 7.766], [6.03, 3.422, 11.419], [2.803, 1.348, 12.503], [10.381, 8.952, 9.102], [7.81, 1.194, 6.853], [5.103, 0.162, 6.889], [3.623, 8.076, 7.435], [10.318, 3.471, 9.545], [6.025, 8.064, 16.223], [5.194, 0.178, 8.497], [0.514, 9.245, 5.832], [6.644, 5.122, 7.44], [0.252, 3.848, 5.94], [9.777, 5.136, 6.179], [1.852, 2.564, 12.132], [3.263, 5.771, 14.448], [8.309, 4.967, 5.457], [9.074, 2.124, 19.858], [5.495, 8.51, 23.732], [5.496, 5.791, 23.548], [1.998, 7.045, 25.13], [1.997, 5.792, 23.548], [9.854, 6.895, 19.62], [9.059, 6.0, 21.458], [5.493, 1.79, 25.121], [7.22, 9.913, 21.684], [3.743, 0.497, 25.486], [3.716, 9.879, 21.831], [7.244, 9.628, 24.018], [0.245, 4.383, 24.036], [1.992, 3.265, 23.739], [3.695, 8.604, 20.044], [7.241, 2.937, 25.556], [8.992, 1.79, 25.124], [8.994, 3.268, 23.743], [1.068, 1.22, 16.766], [3.728, 3.372, 20.358], [9.224, 9.691, 19.945], [7.244, 8.192, 25.552], [1.988, 0.542, 23.535], [8.999, 5.796, 23.554], [8.991, 0.543, 23.535], [1.997, 8.512, 23.732], [7.217, 5.72, 17.165], [0.242, 2.937, 25.557], [5.493, 0.539, 23.534], [3.69, 1.927, 21.782], [3.744, 4.38, 24.028], [1.99, 0.783, 21.417], [0.266, 4.606, 21.749], [5.7, 6.124, 21.386], [3.746, 8.194, 25.551], [2.072, 5.999, 21.431], [7.145, 3.264, 20.13], [0.272, 3.318, 20.115], [7.255, 4.714, 21.92], [3.698, 4.632, 21.926], [5.495, 7.044, 25.131], [3.784, 8.18, 17.991], [3.855, 7.132, 21.5], [0.259, 1.89, 21.648], [7.241, 0.495, 25.491], [3.748, 5.748, 25.503], [5.325, 9.945, 19.809], [5.603, 7.46, 19.694], [1.918, 9.858, 19.908], [3.746, 9.628, 24.014], [7.223, 1.894, 21.604], [7.503, 7.247, 21.179], [7.246, 5.749, 25.508], [0.308, 7.174, 21.926], [8.996, 8.515, 23.74], [0.272, 9.913, 21.946], [9.009, 0.759, 21.389], [5.495, 3.264, 23.736], [0.253, 5.749, 25.511], [1.991, 1.79, 25.123], [8.744, 4.648, 19.923], [5.428, 0.747, 21.4], [7.201, 8.988, 19.726], [10.463, 4.077, 18.054], [0.246, 9.63, 24.016], [0.24, 0.495, 25.491], [8.998, 7.047, 25.136], [0.378, 8.52, 20.463], [7.244, 4.382, 24.033], [8.877, 1.666, 16.72], [3.742, 2.938, 25.552], [0.25, 8.193, 25.55], [5.321, 2.18, 19.915], [9.878, 6.503, 16.529], [9.846, 3.168, 14.478], [1.708, 4.168, 15.739], [0.748, 9.515, 13.137], [5.538, 7.089, 13.64], [9.081, 9.085, 15.361], [6.224, 1.399, 16.162], [4.605, 10.062, 16.506], [5.502, 4.71, 19.976], [5.118, 1.504, 13.261], [5.852, 3.866, 16.24], [4.284, 5.344, 17.323], [2.118, 4.705, 19.844], [3.918, 10.097, 14.218], [5.374, 6.855, 17.737], [6.938, 5.901, 11.84], [2.025, 2.218, 19.86], [9.015, 5.763, 18.168], [0.139, 2.773, 16.403], [1.995, 5.927, 17.644], [1.968, 7.352, 19.858], [7.987, 7.906, 18.125], [9.345, 9.553, 13.448], [8.482, 3.26, 12.244], [10.462, 5.543, 14.068], [9.87, 10.154, 17.497], [2.784, 9.694, 12.725], [7.944, 7.54, 16.026], [4.136, 3.224, 14.695]]}, "structure_after_r2SCAN": {"cell_angstrom": [10.5, 10.5, 31.0], "elements": "Si O O Si O O O O O O O O O O Si O O O O Si O Si O Si O O O Si O O Si O Si Si O O O O O Si O O Si Si Si Si Si O O O O O O Si Si O O O Si Si Si Si O O O O O O Si Si O O O O O Hf O O Hf Hf O O O Hf Hf O Hf O Hf O O Hf O O O O O O O O O O Hf Hf O Hf O Hf Hf Hf O O Hf O O O O O O O O Hf O O O O O O Hf O O Hf O Hf Hf O Hf O Hf Hf Hf O O O O O O O O O O O Sr O Sr Sr O O O Zr O O Zr Zr Sr O O Zr O Sr Sr Zr Zr O", "tags": "011000001100101101111111010100100110011011101011111001101100001100000110122221121212221222111222221221211121111121112211121121211222111122212122111111111111111111111111111111", "positions_angstrom": [[5.218, 5.362, 8.208], [3.362, 7.651, 12.824], [7.966, 3.872, 9.735], [4.324, 3.213, 6.319], [1.137, 1.319, 6.135], [6.629, 0.207, 6.337], [0.399, 10.289, 8.289], [4.559, 6.758, 7.649], [1.594, 5.421, 9.505], [2.283, 3.682, 13.164], [2.836, 3.386, 5.677], [2.194, 7.564, 6.865], [0.732, 8.073, 10.157], [7.838, 1.337, 8.454], [1.482, 3.764, 9.378], [9.608, 5.967, 10.187], [4.456, 1.588, 6.448], [9.022, 9.645, 9.789], [6.486, 9.449, 9.9], [9.666, 2.224, 13.125], [5.423, 5.436, 9.775], [4.773, 9.62, 9.646], [4.243, 9.921, 11.104], [7.851, 1.103, 17.351], [0.028, 6.51, 5.716], [8.975, 0.787, 13.408], [10.154, 7.907, 7.87], [0.663, 6.427, 10.524], [5.563, 3.87, 5.443], [4.366, 4.037, 7.742], [3.216, 3.958, 14.501], [4.326, 9.26, 6.496], [7.028, 4.199, 6.145], [9.323, 4.671, 9.274], [0.937, 6.235, 12.049], [3.38, 8.829, 8.861], [7.637, 2.713, 6.353], [7.499, 1.245, 10.861], [2.318, 3.074, 10.574], [1.472, 2.885, 6.413], [4.492, 5.295, 12.152], [8.232, 6.108, 14.244], [7.287, 6.805, 13.095], [0.607, 7.782, 6.547], [4.259, 6.44, 13.291], [0.201, 0.11, 6.668], [7.676, 0.099, 9.657], [7.963, -0.242, 18.276], [0.454, 2.072, 12.159], [7.662, 2.56, 18.108], [8.031, 8.211, 12.779], [1.792, 2.91, 8.005], [9.182, 0.542, 6.356], [5.791, 5.002, 11.269], [7.645, 2.881, 10.981], [9.522, 5.233, 7.766], [6.129, 3.388, 11.408], [2.94, 1.253, 12.398], [10.381, 8.952, 9.102], [7.81, 1.194, 6.853], [5.103, 0.162, 6.889], [3.623, 8.076, 7.435], [10.394, 3.492, 9.581], [6.517, 7.753, 16.237], [5.194, 0.178, 8.497], [0.514, 9.245, 5.832], [6.644, 5.122, 7.44], [0.252, 3.848, 5.94], [9.777, 5.136, 6.179], [2.019, 2.5, 12.064], [3.504, 5.606, 14.493], [8.309, 4.967, 5.457], [9.671, 1.747, 19.833], [6.105, 8.118, 23.707], [6.106, 5.399, 23.522], [2.608, 6.654, 25.104], [2.607, 5.4, 23.522], [10.453, 6.507, 19.566], [9.653, 5.611, 21.428], [6.103, 1.398, 25.096], [7.827, 9.514, 21.668], [4.353, 0.105, 25.46], [4.311, 9.488, 21.813], [7.854, 9.236, 23.993], [0.855, 3.991, 24.01], [2.602, 2.873, 23.714], [4.286, 8.216, 20.042], [7.852, 2.545, 25.53], [9.602, 1.398, 25.098], [9.605, 2.876, 23.717], [1.522, 0.936, 16.678], [4.324, 2.97, 20.341], [9.82, 9.298, 19.923], [7.854, 7.8, 25.526], [2.598, 0.15, 23.509], [9.609, 5.404, 23.529], [9.602, 0.151, 23.51], [2.607, 8.12, 23.706], [7.685, 5.383, 17.122], [0.853, 2.545, 25.532], [6.103, 0.147, 23.508], [4.285, 1.534, 21.762], [4.355, 3.988, 24.003], [2.587, 0.389, 21.39], [0.852, 4.216, 21.708], [6.288, 5.722, 21.357], [4.356, 7.802, 25.525], [2.665, 5.604, 21.408], [7.741, 2.875, 20.115], [0.876, 2.927, 20.08], [7.86, 4.32, 21.896], [4.3, 4.24, 21.899], [6.106, 6.652, 25.105], [4.307, 7.838, 17.978], [4.451, 6.736, 21.484], [0.862, 1.508, 21.615], [7.852, 0.104, 25.465], [4.358, 5.357, 25.477], [5.92, 9.542, 19.815], [6.174, 7.056, 19.658], [2.514, 9.466, 19.889], [4.356, 9.236, 23.989], [7.832, 1.493, 21.584], [8.092, 6.849, 21.143], [7.856, 5.357, 25.483], [0.894, 6.783, 21.902], [9.606, 8.123, 23.715], [0.876, 9.526, 21.92], [9.613, 0.37, 21.362], [6.105, 2.872, 23.711], [0.863, 5.357, 25.486], [2.602, 1.398, 25.097], [9.297, 4.289, 19.879], [6.033, 0.356, 21.385], [7.781, 8.602, 19.715], [10.992, 3.713, 18.026], [0.857, 9.238, 23.991], [0.85, 0.103, 25.466], [9.608, 6.655, 25.111], [0.968, 8.127, 20.437], [7.855, 3.99, 24.008], [9.327, 1.305, 16.648], [4.353, 2.546, 25.526], [0.86, 7.801, 25.525], [5.921, 1.781, 19.91], [10.312, 6.121, 16.448], [10.087, 3.002, 14.474], [2.122, 3.829, 15.708], [0.94, 9.467, 13.115], [5.762, 6.958, 13.69], [9.473, 8.808, 15.34], [6.633, 1.023, 16.277], [5.008, 9.715, 16.378], [6.085, 4.318, 19.952], [5.306, 1.355, 12.958], [6.322, 3.484, 16.182], [4.77, 4.982, 17.264], [2.706, 4.306, 19.823], [4.166, 10.06, 14.16], [5.856, 6.494, 17.706], [7.077, 5.833, 11.8], [2.62, 1.816, 19.827], [9.494, 5.423, 18.143], [0.548, 2.472, 16.345], [2.477, 5.507, 17.639], [2.561, 6.955, 19.853], [8.558, 7.528, 18.108], [9.55, 9.4, 13.451], [8.584, 3.131, 12.282], [10.839, 5.348, 14.039], [10.387, 9.84, 17.468], [2.954, 9.608, 12.745], [8.413, 7.21, 16.013], [4.56, 3.101, 14.516]]}, "run_times": ["melt and quench of 2 cells with the learned potential PET-MAD, 64 runs (174 atoms): 2,868 to 5,263 s each on 4 vCPUs (AMD EPYC, Intel Xeon).", "r²SCAN relaxation, 127 runs (174 atoms): 126 to 1,047 s each on 16 vCPUs (AMD EPYC, Intel Xeon).", "HSE06 single point, 4 runs (174 atoms): 421 to 773 s each on 16 vCPUs (AMD EPYC)."]}